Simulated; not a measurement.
{"material": "amorphous Si₀.₇Ga₀.₃O₁.₁₃N₀.₄₈ on 4H-SiC", "family": "amorphous insulators on GaN and silicon carbide", "design": {"channel": "4H-SiC", "host": "Si", "guest": "Ga", "share": 0.3, "nitrogen": 0.3}, "what": "one periodic stack of amorphous Si₀.₇Ga₀.₃O₁.₁₃N₀.₄₈ and 4H-SiC(0001), with two interfaces", "formula": "Ga14C120H24N26O60Si153", "method": "Quenched from the melt with the learned potential PET-MAD, and partly relaxed in r²SCAN with the channel's inner planes held. The barriers use this stack's line-up, HSE06 edges for the channel, and dielectric-dependent PBE0 edges for the vibrating glass. The channel is two mirrored halves, whose backs are capped with hydrogen and face each other across a gap.", "check_against_measurements": {"summary": "Barriers for holes were compared with 18 photoemission values from three groups, mostly of simple oxides on GaN. A change of insulator within one group's values was 0.63 eV off, against 1.03 eV for predicting no change, but among the metal oxides alone it was hardly better than predicting no change. Barriers for electrons failed the same check (1.6 eV off, no better than no change), and oxynitrides, the interface's own dipole and the other properties are unchecked.", "properties": {"barrier for holes": {"bar": "missed, with an error in a change of 0.63 eV, where 0.5 was allowed and predicting no change gives 1.03", "least_change_taken_as_resolved": "0.65 eV"}}, "failed": {"barrier for electrons": "an error in a change of 1.63 eV, against a bar of 0.50 and 1.60 for predicting no change"}}, "known_limit": "Against 12 measured cases on GaN and SiC, ten of this method's conduction edges were within about 0.8 eV, as often high as low. MgO's was about 3 eV too low, and that of an oxide of Al and Ti 1.5 eV too high. So a change in the barrier for electrons between insulators was no better than predicting none.", "caveats": ["By our own rule, a cell is partly crystallised if its cations' strongest Bragg peak is over half a perfect crystal's. Glassy ones have 0.15 to 0.4 of it, and some lie between.", "The hybrid's gaps of these glasses can miss those of real films by about 2 eV either way. Silica's is 9.9 eV against a measured 8.9 (Afanas'ev and Stesmans, 2000), and MgO's barriers on GaN are 2.3 eV for holes and 0.1 for electrons, against a measured 1.2 and 2.8 (Supardan and colleagues, 2019)."], "against_photoemission": "This very pair wasn't compared. In the check's SiO₂ on 4H-SiC, the insulator's conduction edge over the channel's valence edge is 0.13 eV above one group's measured value, and the barrier for holes is 0.88 eV above one group's measured value. Nitrogen moves the valence edge, and this design may miss by another amount.", "quench_ps": 13.8, "partly_crystallised": false, "strongest_bragg_peak_of_the_cations": 0.249, "barriers_ev": {"electrons": 0.709, "holes": 2.159}, "r2scan_gap_at_one_k_point_ev": 2.093, "largest_force_left_ev_angstrom": 0.049, "structure_from_learned_potential": {"lattice_angstrom": [[9.228, 5.328, 0.0], [-9.228, 5.328, 0.0], [0.0, 0.0, 47.204]], "sites_fractional": [["Si", 0.0074, 0.5081, 0.5812], ["Si", 0.1713, 0.8353, 0.5816], ["Si", 0.0088, 0.0083, 0.5828], ["Si", 0.1713, 0.3381, 0.5785], ["Si", 0.3338, 0.6719, 0.5784], ["Si", 0.3356, 0.1706, 0.5795], ["Si", 0.5009, 0.5068, 0.5775], ["Si", 0.666, 0.837, 0.5806], ["Si", 0.5049, 0.007, 0.5841], ["Si", 0.6672, 0.3449, 0.581], ["Si", 0.8363, 0.6725, 0.5793], ["Si", 0.8423, 0.1851, 0.5832], ["C", 0.1684, 0.6716, 0.5662], ["C", 0.3375, 0.0026, 0.5687], ["C", 0.1689, 0.1694, 0.5661], ["C", 0.3362, 0.5067, 0.5654], ["C", 0.5029, 0.8416, 0.5674], ["C", 0.5018, 0.3395, 0.5662], ["C", 0.6698, 0.6735, 0.566], ["C", 0.8368, 0.0086, 0.5708], ["C", 0.6693, 0.1749, 0.5699], ["C", 0.8376, 0.505, 0.5674], ["C", 0.0049, 0.839, 0.5686], ["C", 0.0045, 0.3408, 0.5669], ["Si", 0.1664, 0.6672, 0.5268], ["Si", 0.3342, 0.9998, 0.5279], ["Si", 0.1666, 0.1664, 0.5269], ["Si", 0.3337, 0.5009, 0.5262], ["Si", 0.5005, 0.8355, 0.5274], ["Si", 0.5003, 0.3343, 0.5267], ["Si", 0.6671, 0.6679, 0.5265], ["Si", 0.8342, 0.0022, 0.5285], ["Si", 0.6669, 0.1678, 0.5283], ["Si", 0.8341, 0.5004, 0.5273], ["Si", 0.0014, 0.8347, 0.5278], ["Si", 0.0001, 0.3343, 0.5272], ["C", 0.1667, 0.5, 0.514], ["C", 0.3333, 0.8333, 0.514], ["C", 0.1667, 1.0, 0.514], ["C", 0.3333, 0.3333, 0.514], ["C", 0.5, 0.6667, 0.514], ["C", 0.5, 0.1667, 0.514], ["C", 0.6667, 0.5, 0.514], ["C", 0.8333, 0.8333, 0.514], ["C", 0.6667, 1.0, 0.514], ["C", 0.8333, 0.3333, 0.514], ["C", 0.0, 0.6667, 0.514], ["C", 0.0, 0.1667, 0.514], ["Si", 0.1667, 0.5, 0.4739], ["Si", 0.3333, 0.8333, 0.4739], ["Si", 0.1667, 1.0, 0.4739], ["Si", 0.3333, 0.3333, 0.4739], ["Si", 0.5, 0.6667, 0.4739], ["Si", 0.5, 0.1667, 0.4739], ["Si", 0.6667, 0.5, 0.4739], ["Si", 0.8333, 0.8333, 0.4739], ["Si", 0.6667, 1.0, 0.4739], ["Si", 0.8333, 0.3333, 0.4739], ["Si", 0.0, 0.6667, 0.4739], ["Si", 0.0, 0.1667, 0.4739], ["C", 0.1667, 0.6667, 0.4605], ["C", 0.3333, 0.0, 0.4605], ["C", 0.1667, 0.1667, 0.4605], ["C", 0.3333, 0.5, 0.4605], ["C", 0.5, 0.8333, 0.4605], ["C", 0.5, 0.3333, 0.4605], ["C", 0.6667, 0.6667, 0.4605], ["C", 0.8333, 0.0, 0.4605], ["C", 0.6667, 0.1667, 0.4605], ["C", 0.8333, 0.5, 0.4605], ["C", 0.0, 0.8333, 0.4605], ["C", 0.0, 0.3333, 0.4605], ["Si", 0.1667, 0.6667, 0.4205], ["Si", 0.3333, 0.0, 0.4205], ["Si", 0.1667, 0.1667, 0.4205], ["Si", 0.3333, 0.5, 0.4205], ["Si", 0.5, 0.8333, 0.4205], ["Si", 0.5, 0.3333, 0.4205], ["Si", 0.6667, 0.6667, 0.4205], ["Si", 0.8333, 0.0, 0.4205], ["Si", 0.6667, 0.1667, 0.4205], ["Si", 0.8333, 0.5, 0.4205], ["Si", 0.0, 0.8333, 0.4205], ["Si", 0.0, 0.3333, 0.4205], ["C", 1.0, 0.5, 0.4073], ["C", 0.1667, 0.8333, 0.4073], ["C", 0.0, 0.0, 0.4073], ["C", 0.1667, 0.3333, 0.4073], ["C", 0.3333, 0.6667, 0.4073], ["C", 0.3333, 0.1667, 0.4073], ["C", 0.5, 0.5, 0.4073], ["C", 0.6667, 0.8333, 0.4073], ["C", 0.5, 1.0, 0.4073], ["C", 0.6667, 0.3333, 0.4073], ["C", 0.8333, 0.6667, 0.4073], ["C", 0.8333, 0.1667, 0.4073], ["Si", 1.0, 0.5, 0.3672], ["Si", 0.1667, 0.8333, 0.3672], ["Si", 0.0, 0.0, 0.3672], ["Si", 0.1667, 0.3333, 0.3672], ["Si", 0.3333, 0.6667, 0.3672], ["Si", 0.3333, 0.1667, 0.3672], ["Si", 0.5, 0.5, 0.3672], ["Si", 0.6667, 0.8333, 0.3672], ["Si", 0.5, 1.0, 0.3672], ["Si", 0.6667, 0.3333, 0.3672], ["Si", 0.8333, 0.6667, 0.3672], ["Si", 0.8333, 0.1667, 0.3672], ["C", 0.1667, 0.6667, 0.3538], ["C", 0.3333, 0.0, 0.3538], ["C", 0.1667, 0.1667, 0.3538], ["C", 0.3333, 0.5, 0.3538], ["C", 0.5, 0.8333, 0.3538], ["C", 0.5, 0.3333, 0.3538], ["C", 0.6667, 0.6667, 0.3538], ["C", 0.8333, 0.0, 0.3538], ["C", 0.6667, 0.1667, 0.3538], ["C", 0.8333, 0.5, 0.3538], ["C", 0.0, 0.8333, 0.3538], ["C", 0.0, 0.3333, 0.3538], ["H", 0.1667, 0.6667, 0.3312], ["H", 0.3333, 0.0, 0.3312], ["H", 0.1667, 0.1667, 0.3312], ["H", 0.3333, 0.5, 0.3312], ["H", 0.5, 0.8333, 0.3312], ["H", 0.5, 0.3333, 0.3312], ["H", 0.6667, 0.6667, 0.3312], ["H", 0.8333, 0.0, 0.3312], ["H", 0.6667, 0.1667, 0.3312], ["H", 0.8333, 0.5, 0.3312], ["H", 0.0, 0.8333, 0.3312], ["H", 0.0, 0.3333, 0.3312], ["Si", 0.9983, 0.4968, 0.0001], ["Si", 0.1654, 0.8315, 0.9994], ["Si", 0.992, 0.9935, 0.0011], ["Si", 0.1633, 0.3285, 0.0003], ["Si", 0.3255, 0.6595, 0.9988], ["Si", 0.3265, 0.1687, 0.999], ["Si", 0.4987, 0.4991, 0.0002], ["Si", 0.6602, 0.8328, 0.9994], ["Si", 0.4928, 0.0015, 0.003], ["Si", 0.6629, 0.3323, 0.0006], ["Si", 0.8278, 0.6619, 0.9997], ["Si", 0.8271, 0.1651, 0.0008], ["C", 0.1638, 0.6651, 0.0132], ["C", 0.3262, 0.0016, 0.0132], ["C", 0.1602, 0.1622, 0.0134], ["C", 0.3314, 0.4975, 0.0132], ["C", 0.4918, 0.8297, 0.013], ["C", 0.4954, 0.3311, 0.0134], ["C", 0.6642, 0.6675, 0.013], ["C", 0.828, 0.9983, 0.0136], ["C", 0.6633, 0.1676, 0.0147], ["C", 0.8318, 0.4981, 0.0132], ["C", 0.9963, 0.828, 0.0126], ["C", 0.9968, 0.3301, 0.0133], ["Si", 0.1665, 0.6666, 0.0532], ["Si", 0.3317, 0.0005, 0.0534], ["Si", 0.1657, 0.1662, 0.0534], ["Si", 0.3334, 0.5, 0.0532], ["Si", 0.4982, 0.8318, 0.0532], ["Si", 0.4989, 0.3326, 0.0534], ["Si", 0.6663, 0.6672, 0.0532], ["Si", 0.8324, 0.9997, 0.0534], ["Si", 0.6666, 0.1674, 0.054], ["Si", 0.8334, 0.4998, 0.0533], ["Si", 0.9992, 0.8318, 0.0532], ["Si", 0.9994, 0.3326, 0.0534], ["C", 0.1667, 0.5, 0.0666], ["C", 0.3333, 0.8333, 0.0666], ["C", 0.1667, 1.0, 0.0666], ["C", 0.3333, 0.3333, 0.0666], ["C", 0.5, 0.6667, 0.0666], ["C", 0.5, 0.1667, 0.0666], ["C", 0.6667, 0.5, 0.0666], ["C", 0.8333, 0.8333, 0.0666], ["C", 0.6667, 1.0, 0.0666], ["C", 0.8333, 0.3333, 0.0666], ["C", 0.0, 0.6667, 0.0666], ["C", 0.0, 0.1667, 0.0666], ["Si", 0.1667, 0.5, 0.1067], ["Si", 0.3333, 0.8333, 0.1067], ["Si", 0.1667, 1.0, 0.1067], ["Si", 0.3333, 0.3333, 0.1067], ["Si", 0.5, 0.6667, 0.1067], ["Si", 0.5, 0.1667, 0.1067], ["Si", 0.6667, 0.5, 0.1067], ["Si", 0.8333, 0.8333, 0.1067], ["Si", 0.6667, 1.0, 0.1067], ["Si", 0.8333, 0.3333, 0.1067], ["Si", 0.0, 0.6667, 0.1067], ["Si", 0.0, 0.1667, 0.1067], ["C", 0.1667, 0.6667, 0.12], ["C", 0.3333, 0.0, 0.12], ["C", 0.1667, 0.1667, 0.12], ["C", 0.3333, 0.5, 0.12], ["C", 0.5, 0.8333, 0.12], ["C", 0.5, 0.3333, 0.12], ["C", 0.6667, 0.6667, 0.12], ["C", 0.8333, 0.0, 0.12], ["C", 0.6667, 0.1667, 0.12], ["C", 0.8333, 0.5, 0.12], ["C", 0.0, 0.8333, 0.12], ["C", 0.0, 0.3333, 0.12], ["Si", 0.1667, 0.6667, 0.16], ["Si", 0.3333, 0.0, 0.16], ["Si", 0.1667, 0.1667, 0.16], ["Si", 0.3333, 0.5, 0.16], ["Si", 0.5, 0.8333, 0.16], ["Si", 0.5, 0.3333, 0.16], ["Si", 0.6667, 0.6667, 0.16], ["Si", 0.8333, 0.0, 0.16], ["Si", 0.6667, 0.1667, 0.16], ["Si", 0.8333, 0.5, 0.16], ["Si", 0.0, 0.8333, 0.16], ["Si", 0.0, 0.3333, 0.16], ["C", 1.0, 0.5, 0.1732], ["C", 0.1667, 0.8333, 0.1732], ["C", 0.0, 0.0, 0.1732], ["C", 0.1667, 0.3333, 0.1732], ["C", 0.3333, 0.6667, 0.1732], ["C", 0.3333, 0.1667, 0.1732], ["C", 0.5, 0.5, 0.1732], ["C", 0.6667, 0.8333, 0.1732], ["C", 0.5, 1.0, 0.1732], ["C", 0.6667, 0.3333, 0.1732], ["C", 0.8333, 0.6667, 0.1732], ["C", 0.8333, 0.1667, 0.1732], ["Si", 1.0, 0.5, 0.2134], ["Si", 0.1667, 0.8333, 0.2134], ["Si", 0.0, 0.0, 0.2134], ["Si", 0.1667, 0.3333, 0.2134], ["Si", 0.3333, 0.6667, 0.2134], ["Si", 0.3333, 0.1667, 0.2134], ["Si", 0.5, 0.5, 0.2134], ["Si", 0.6667, 0.8333, 0.2134], ["Si", 0.5, 1.0, 0.2134], ["Si", 0.6667, 0.3333, 0.2134], ["Si", 0.8333, 0.6667, 0.2134], ["Si", 0.8333, 0.1667, 0.2134], ["C", 0.1667, 0.6667, 0.2267], ["C", 0.3333, 0.0, 0.2267], ["C", 0.1667, 0.1667, 0.2267], ["C", 0.3333, 0.5, 0.2267], ["C", 0.5, 0.8333, 0.2267], ["C", 0.5, 0.3333, 0.2267], ["C", 0.6667, 0.6667, 0.2267], ["C", 0.8333, 0.0, 0.2267], ["C", 0.6667, 0.1667, 0.2267], ["C", 0.8333, 0.5, 0.2267], ["C", 0.0, 0.8333, 0.2267], ["C", 0.0, 0.3333, 0.2267], ["H", 0.1667, 0.6667, 0.2494], ["H", 0.3333, 0.0, 0.2494], ["H", 0.1667, 0.1667, 0.2494], ["H", 0.3333, 0.5, 0.2494], ["H", 0.5, 0.8333, 0.2494], ["H", 0.5, 0.3333, 0.2494], ["H", 0.6667, 0.6667, 0.2494], ["H", 0.8333, 0.0, 0.2494], ["H", 0.6667, 0.1667, 0.2494], ["H", 0.8333, 0.5, 0.2494], ["H", 0.0, 0.8333, 0.2494], ["H", 0.0, 0.3333, 0.2494], ["O", 0.2225, 0.1171, 0.8637], ["Si", 0.8322, 0.1088, 0.8627], ["O", 0.6331, 0.8074, 0.6152], ["O", 0.8269, 0.9029, 0.9185], ["O", 0.9185, 0.274, 0.7269], ["O", 0.9809, 0.9749, 0.9669], ["O", 0.6474, 0.4828, 0.9179], ["O", 0.8265, 0.1166, 0.8263], ["Si", 0.8588, 0.3531, 0.7903], ["O", 0.8486, 0.4769, 0.7708], ["O", 0.2963, 0.626, 0.9642], ["N", 0.0302, 0.5236, 0.6178], ["Si", 0.5336, 0.3429, 0.725], ["N", 0.8414, 0.8614, 0.6632], ["Si", 0.5436, 0.0497, 0.6536], ["N", 0.0163, 0.3967, 0.8075], ["O", 0.5645, 0.0674, 0.8191], ["Si", 0.0487, 0.0376, 0.7769], ["O", 0.298, 0.9889, 0.9162], ["Si", 0.3494, 0.5263, 0.8437], ["Ga", 0.1613, 0.2329, 0.8878], ["Si", 0.1859, 0.6734, 0.6312], ["N", 0.6904, 0.9386, 0.8668], ["Si", 0.0744, 0.4289, 0.7239], ["N", 0.0129, 0.2017, 0.8645], ["Si", 0.1512, 0.4792, 0.9506], ["N", 0.6501, 0.8572, 0.964], ["Si", 0.7797, 0.3671, 0.8728], ["Si", 0.6696, 0.5255, 0.6278], ["Si", 0.3432, 0.1591, 0.6774], ["O", 0.6892, 0.7061, 0.706], ["Si", 0.657, 0.8388, 0.9283], ["Si", 0.6608, 0.4915, 0.9517], ["O", 0.4246, 0.6912, 0.7109], ["O", 0.1567, 0.9976, 0.7614], ["Ga", 0.5123, 0.5894, 0.7895], ["N", 0.5042, 0.518, 0.6159], ["O", 0.7119, 0.1032, 0.6626], ["O", 0.7595, 0.9812, 0.7391], ["O", 0.4025, 0.1893, 0.8218], ["O", 0.5174, 0.012, 0.6193], ["Si", 0.7863, 0.7019, 0.6792], ["O", 0.4682, 0.9092, 0.6748], ["N", 0.6029, 0.9632, 0.9216], ["O", 0.1949, 0.0011, 0.6727], ["O", 0.1823, 0.7084, 0.9152], ["N", 0.6876, 0.402, 0.7087], ["Ga", 0.1873, 0.5147, 0.789], ["O", 0.1752, 0.3803, 0.7064], ["N", 0.2964, 0.288, 0.6668], ["Ga", 0.6493, 0.5236, 0.8416], ["N", 0.6419, 0.5383, 0.8014], ["O", 0.3117, 0.1842, 0.9642], ["Si", 0.7284, 0.8681, 0.7648], ["Si", 0.9493, 0.6911, 0.8695], ["O", 0.1125, 0.8126, 0.8649], ["O", 0.0084, 0.1251, 0.6768], ["Si", 0.254, 0.1846, 0.8312], ["O", 0.0291, 0.0178, 0.6165], ["O", 0.1917, 0.8254, 0.7167], ["O", 0.5535, 0.331, 0.7601], ["Si", 0.4835, 0.6692, 0.6272], ["O", 0.592, 0.7042, 0.7553], ["Si", 0.6391, 0.0156, 0.9551], ["O", 0.2762, 0.3474, 0.8389], ["Ga", 0.6737, 0.7619, 0.8705], ["N", 0.762, 0.2073, 0.8781], ["N", 0.3216, 0.3403, 0.9116], ["O", 0.5022, 0.0192, 0.9687], ["O", 0.7083, 0.3303, 0.8076], ["O", 0.6628, 0.3517, 0.9659], ["O", 0.4657, 0.667, 0.6609], ["Ga", 0.2462, 0.0049, 0.7287], ["O", 0.5729, 0.6943, 0.9095], ["O", 0.8802, 0.8893, 0.7766], ["O", 0.1707, 0.5063, 0.7519], ["Si", 0.9466, 0.3726, 0.6393], ["Si", 0.1778, 0.8381, 0.9306], ["Ga", 0.0376, 0.9783, 0.6536], ["Si", 0.6937, 0.0599, 0.8032], ["O", 0.1795, 0.8367, 0.965], ["N", 0.1122, 0.1216, 0.8089], ["O", 0.6673, 0.5588, 0.6605], ["N", 0.3337, 0.67, 0.6151], ["O", 0.4703, 0.4633, 0.7261], ["N", 0.1696, 0.3351, 0.9638], ["Si", 0.0926, 0.6981, 0.6944], ["Si", 0.2416, 0.2545, 0.9426], ["O", 0.8127, 0.6609, 0.6138], ["N", 0.7816, 0.1799, 0.7762], ["N", 0.5112, 0.5676, 0.86], ["N", 0.2109, 0.69, 0.6678], ["O", 0.2466, 0.5628, 0.8623], ["Si", 0.8436, 0.4736, 0.6924], ["Si", 0.5338, 0.1806, 0.8382], ["O", 0.8445, 0.394, 0.662], ["O", 0.7945, 0.1514, 0.9662], ["O", 0.1794, 0.8123, 0.6163], ["O", 0.4796, 0.1554, 0.6615], ["Ga", 0.1233, 0.5585, 0.8901], ["N", 0.6303, 0.3473, 0.857], ["Si", 0.6802, 0.4262, 0.7823], ["O", 0.6608, 0.3781, 0.6155], ["Ga", 0.2648, 0.983, 0.8787], ["O", 0.8036, 0.6377, 0.9649], ["N", 0.8034, 0.6944, 0.8603], ["O", 0.4545, 0.0565, 0.8654], ["Ga", 0.3318, 0.3299, 0.629], ["O", 0.0755, 0.3698, 0.657], ["O", 0.0223, 0.8328, 0.9229], ["Ga", 0.8074, 0.0108, 0.6685], ["Si", 0.8705, 0.1492, 0.7494], ["Si", 0.3852, 0.7372, 0.6796], ["O", 0.6472, 0.8985, 0.7914], ["O", 0.1002, 0.1154, 0.9235], ["Ga", 0.5892, 0.0217, 0.8862], ["O", 0.3457, 0.1811, 0.6134], ["N", 0.9235, 0.6668, 0.6838], ["O", 0.1857, 0.3421, 0.6121], ["O", 0.0152, 0.487, 0.9657], ["Ga", 0.0374, 0.2428, 0.8244], ["Si", 0.9779, 0.9499, 0.9335], ["Si", 0.1435, 0.2942, 0.6767], ["O", 0.1186, 0.438, 0.9177], ["N", 0.0122, 0.5278, 0.7088], ["Ga", 0.4949, 0.4947, 0.9007], ["O", 0.0184, 0.1532, 0.7596], ["N", 0.3619, 0.5862, 0.8083], ["Si", 0.5339, 0.6324, 0.7209], ["N", 0.9348, 0.5268, 0.8761], ["O", 0.5193, 0.4971, 0.9654], ["O", 0.8622, 0.232, 0.6173], ["N", 0.3827, 0.1791, 0.7134]]}, "structure_after_r2scan": {"lattice_angstrom": [[9.228, 5.328, 0.0], [-9.228, 5.328, 0.0], [0.0, 0.0, 47.204]], "sites_fractional": [["Si", 0.0081, 0.506, 0.5811], ["Si", 0.1719, 0.8334, 0.5817], ["Si", 0.0096, 0.0063, 0.583], ["Si", 0.1723, 0.3363, 0.5786], ["Si", 0.3352, 0.6706, 0.5783], ["Si", 0.3364, 0.1687, 0.5795], ["Si", 0.502, 0.5049, 0.5773], ["Si", 0.6672, 0.8357, 0.5805], ["Si", 0.5062, 0.0055, 0.5838], ["Si", 0.6681, 0.3429, 0.5808], ["Si", 0.8368, 0.671, 0.5792], ["Si", 0.8433, 0.1827, 0.583], ["C", 0.1693, 0.6702, 0.5662], ["C", 0.3381, 0.0011, 0.5687], ["C", 0.1695, 0.1677, 0.5662], ["C", 0.337, 0.5052, 0.5654], ["C", 0.5041, 0.8405, 0.5673], ["C", 0.5023, 0.3375, 0.5661], ["C", 0.6708, 0.6722, 0.566], ["C", 0.8378, 0.007, 0.5709], ["C", 0.6704, 0.1736, 0.5698], ["C", 0.8386, 0.5038, 0.5674], ["C", 0.0055, 0.8375, 0.5686], ["C", 0.0056, 0.3392, 0.5669], ["Si", 0.1666, 0.6669, 0.5269], ["Si", 0.3342, 0.9994, 0.528], ["Si", 0.1665, 0.1661, 0.527], ["Si", 0.3338, 0.5006, 0.5263], ["Si", 0.5007, 0.8353, 0.5274], ["Si", 0.5003, 0.3339, 0.5267], ["Si", 0.6672, 0.6677, 0.5266], ["Si", 0.8343, 0.0017, 0.5286], ["Si", 0.6671, 0.1676, 0.5283], ["Si", 0.8345, 0.5002, 0.5274], ["Si", 0.0015, 0.8344, 0.5279], ["Si", 0.0005, 0.3341, 0.5273], ["C", 0.1667, 0.5, 0.514], ["C", 0.3333, 0.8333, 0.514], ["C", 0.1667, 1.0, 0.514], ["C", 0.3333, 0.3333, 0.514], ["C", 0.5, 0.6667, 0.514], ["C", 0.5, 0.1667, 0.514], ["C", 0.6667, 0.5, 0.514], ["C", 0.8333, 0.8333, 0.514], ["C", 0.6667, 1.0, 0.514], ["C", 0.8333, 0.3333, 0.514], ["C", 0.0, 0.6667, 0.514], ["C", 0.0, 0.1667, 0.514], ["Si", 0.1667, 0.5, 0.4739], ["Si", 0.3333, 0.8333, 0.4739], ["Si", 0.1667, 1.0, 0.4739], ["Si", 0.3333, 0.3333, 0.4739], ["Si", 0.5, 0.6667, 0.4739], ["Si", 0.5, 0.1667, 0.4739], ["Si", 0.6667, 0.5, 0.4739], ["Si", 0.8333, 0.8333, 0.4739], ["Si", 0.6667, 1.0, 0.4739], ["Si", 0.8333, 0.3333, 0.4739], ["Si", 0.0, 0.6667, 0.4739], ["Si", 0.0, 0.1667, 0.4739], ["C", 0.1667, 0.6667, 0.4605], ["C", 0.3333, 0.0, 0.4605], ["C", 0.1667, 0.1667, 0.4605], ["C", 0.3333, 0.5, 0.4605], ["C", 0.5, 0.8333, 0.4605], ["C", 0.5, 0.3333, 0.4605], ["C", 0.6667, 0.6667, 0.4605], ["C", 0.8333, 0.0, 0.4605], ["C", 0.6667, 0.1667, 0.4605], ["C", 0.8333, 0.5, 0.4605], ["C", 0.0, 0.8333, 0.4605], ["C", 0.0, 0.3333, 0.4605], ["Si", 0.1667, 0.6667, 0.4205], ["Si", 0.3333, 0.0, 0.4205], ["Si", 0.1667, 0.1667, 0.4205], ["Si", 0.3333, 0.5, 0.4205], ["Si", 0.5, 0.8333, 0.4205], ["Si", 0.5, 0.3333, 0.4205], ["Si", 0.6667, 0.6667, 0.4205], ["Si", 0.8333, 0.0, 0.4205], ["Si", 0.6667, 0.1667, 0.4205], ["Si", 0.8333, 0.5, 0.4205], ["Si", 0.0, 0.8333, 0.4205], ["Si", 0.0, 0.3333, 0.4205], ["C", 1.0, 0.5, 0.4073], ["C", 0.1667, 0.8333, 0.4073], ["C", 0.0, 0.0, 0.4073], ["C", 0.1667, 0.3333, 0.4073], ["C", 0.3333, 0.6667, 0.4073], ["C", 0.3333, 0.1667, 0.4073], ["C", 0.5, 0.5, 0.4073], ["C", 0.6667, 0.8333, 0.4073], ["C", 0.5, 1.0, 0.4073], ["C", 0.6667, 0.3333, 0.4073], ["C", 0.8333, 0.6667, 0.4073], ["C", 0.8333, 0.1667, 0.4073], ["Si", 1.0, 0.5, 0.3672], ["Si", 0.1667, 0.8333, 0.3672], ["Si", 0.0, 0.0, 0.3672], ["Si", 0.1667, 0.3333, 0.3672], ["Si", 0.3333, 0.6667, 0.3672], ["Si", 0.3333, 0.1667, 0.3672], ["Si", 0.5, 0.5, 0.3672], ["Si", 0.6667, 0.8333, 0.3672], ["Si", 0.5, 1.0, 0.3672], ["Si", 0.6667, 0.3333, 0.3672], ["Si", 0.8333, 0.6667, 0.3672], ["Si", 0.8333, 0.1667, 0.3672], ["C", 0.1667, 0.6667, 0.3538], ["C", 0.3333, 0.0, 0.3538], ["C", 0.1667, 0.1667, 0.3538], ["C", 0.3333, 0.5, 0.3538], ["C", 0.5, 0.8333, 0.3538], ["C", 0.5, 0.3333, 0.3538], ["C", 0.6667, 0.6667, 0.3538], ["C", 0.8333, 0.0, 0.3538], ["C", 0.6667, 0.1667, 0.3538], ["C", 0.8333, 0.5, 0.3538], ["C", 0.0, 0.8333, 0.3538], ["C", 0.0, 0.3333, 0.3538], ["H", 0.1667, 0.6667, 0.3312], ["H", 0.3333, 0.0, 0.3312], ["H", 0.1667, 0.1667, 0.3312], ["H", 0.3333, 0.5, 0.3312], ["H", 0.5, 0.8333, 0.3312], ["H", 0.5, 0.3333, 0.3312], ["H", 0.6667, 0.6667, 0.3312], ["H", 0.8333, 0.0, 0.3312], ["H", 0.6667, 0.1667, 0.3312], ["H", 0.8333, 0.5, 0.3312], ["H", 0.0, 0.8333, 0.3312], ["H", 0.0, 0.3333, 0.3312], ["Si", 0.9977, 0.4937, 1.0], ["Si", 0.1647, 0.8278, 0.9995], ["Si", 0.9916, 0.9905, 0.0011], ["Si", 0.1627, 0.3252, 0.0003], ["Si", 0.3246, 0.6563, 0.9987], ["Si", 0.3259, 0.1654, 0.9992], ["Si", 0.4982, 0.4959, 0.0001], ["Si", 0.6599, 0.8292, 0.9995], ["Si", 0.4925, 0.9984, 0.0025], ["Si", 0.6624, 0.3294, 0.0006], ["Si", 0.8272, 0.659, 0.9997], ["Si", 0.8257, 0.1613, 0.0005], ["C", 0.1631, 0.6621, 0.0131], ["C", 0.3261, 0.9986, 0.0129], ["C", 0.1594, 0.1591, 0.0134], ["C", 0.3311, 0.4948, 0.013], ["C", 0.4915, 0.8271, 0.0129], ["C", 0.4948, 0.3283, 0.0134], ["C", 0.6636, 0.6644, 0.013], ["C", 0.828, 0.9955, 0.0135], ["C", 0.6625, 0.1648, 0.0145], ["C", 0.8316, 0.4955, 0.0131], ["C", 0.996, 0.8254, 0.0126], ["C", 0.9957, 0.3269, 0.0131], ["Si", 0.1663, 0.666, 0.0531], ["Si", 0.3317, 0.0001, 0.0533], ["Si", 0.1655, 0.1656, 0.0534], ["Si", 0.3335, 0.4995, 0.0531], ["Si", 0.4979, 0.8312, 0.0531], ["Si", 0.4986, 0.332, 0.0533], ["Si", 0.6662, 0.6667, 0.0531], ["Si", 0.8323, 0.9994, 0.0533], ["Si", 0.6664, 0.1671, 0.0538], ["Si", 0.8336, 0.4994, 0.0532], ["Si", 0.9991, 0.8311, 0.0531], ["Si", 0.999, 0.3318, 0.0532], ["C", 0.1667, 0.5, 0.0666], ["C", 0.3333, 0.8333, 0.0666], ["C", 0.1667, 1.0, 0.0666], ["C", 0.3333, 0.3333, 0.0666], ["C", 0.5, 0.6667, 0.0666], ["C", 0.5, 0.1667, 0.0666], ["C", 0.6667, 0.5, 0.0666], ["C", 0.8333, 0.8333, 0.0666], ["C", 0.6667, 1.0, 0.0666], ["C", 0.8333, 0.3333, 0.0666], ["C", 0.0, 0.6667, 0.0666], ["C", 0.0, 0.1667, 0.0666], ["Si", 0.1667, 0.5, 0.1067], ["Si", 0.3333, 0.8333, 0.1067], ["Si", 0.1667, 1.0, 0.1067], ["Si", 0.3333, 0.3333, 0.1067], ["Si", 0.5, 0.6667, 0.1067], ["Si", 0.5, 0.1667, 0.1067], ["Si", 0.6667, 0.5, 0.1067], ["Si", 0.8333, 0.8333, 0.1067], ["Si", 0.6667, 1.0, 0.1067], ["Si", 0.8333, 0.3333, 0.1067], ["Si", 0.0, 0.6667, 0.1067], ["Si", 0.0, 0.1667, 0.1067], ["C", 0.1667, 0.6667, 0.12], ["C", 0.3333, 0.0, 0.12], ["C", 0.1667, 0.1667, 0.12], ["C", 0.3333, 0.5, 0.12], ["C", 0.5, 0.8333, 0.12], ["C", 0.5, 0.3333, 0.12], ["C", 0.6667, 0.6667, 0.12], ["C", 0.8333, 0.0, 0.12], ["C", 0.6667, 0.1667, 0.12], ["C", 0.8333, 0.5, 0.12], ["C", 0.0, 0.8333, 0.12], ["C", 0.0, 0.3333, 0.12], ["Si", 0.1667, 0.6667, 0.16], ["Si", 0.3333, 0.0, 0.16], ["Si", 0.1667, 0.1667, 0.16], ["Si", 0.3333, 0.5, 0.16], ["Si", 0.5, 0.8333, 0.16], ["Si", 0.5, 0.3333, 0.16], ["Si", 0.6667, 0.6667, 0.16], ["Si", 0.8333, 0.0, 0.16], ["Si", 0.6667, 0.1667, 0.16], ["Si", 0.8333, 0.5, 0.16], ["Si", 0.0, 0.8333, 0.16], ["Si", 0.0, 0.3333, 0.16], ["C", 1.0, 0.5, 0.1732], ["C", 0.1667, 0.8333, 0.1732], ["C", 0.0, 0.0, 0.1732], ["C", 0.1667, 0.3333, 0.1732], ["C", 0.3333, 0.6667, 0.1732], ["C", 0.3333, 0.1667, 0.1732], ["C", 0.5, 0.5, 0.1732], ["C", 0.6667, 0.8333, 0.1732], ["C", 0.5, 1.0, 0.1732], ["C", 0.6667, 0.3333, 0.1732], ["C", 0.8333, 0.6667, 0.1732], ["C", 0.8333, 0.1667, 0.1732], ["Si", 1.0, 0.5, 0.2134], ["Si", 0.1667, 0.8333, 0.2134], ["Si", 0.0, 0.0, 0.2134], ["Si", 0.1667, 0.3333, 0.2134], ["Si", 0.3333, 0.6667, 0.2134], ["Si", 0.3333, 0.1667, 0.2134], ["Si", 0.5, 0.5, 0.2134], ["Si", 0.6667, 0.8333, 0.2134], ["Si", 0.5, 1.0, 0.2134], ["Si", 0.6667, 0.3333, 0.2134], ["Si", 0.8333, 0.6667, 0.2134], ["Si", 0.8333, 0.1667, 0.2134], ["C", 0.1667, 0.6667, 0.2267], ["C", 0.3333, 0.0, 0.2267], ["C", 0.1667, 0.1667, 0.2267], ["C", 0.3333, 0.5, 0.2267], ["C", 0.5, 0.8333, 0.2267], ["C", 0.5, 0.3333, 0.2267], ["C", 0.6667, 0.6667, 0.2267], ["C", 0.8333, 0.0, 0.2267], ["C", 0.6667, 0.1667, 0.2267], ["C", 0.8333, 0.5, 0.2267], ["C", 0.0, 0.8333, 0.2267], ["C", 0.0, 0.3333, 0.2267], ["H", 0.1667, 0.6667, 0.2494], ["H", 0.3333, 0.0, 0.2494], ["H", 0.1667, 0.1667, 0.2494], ["H", 0.3333, 0.5, 0.2494], ["H", 0.5, 0.8333, 0.2494], ["H", 0.5, 0.3333, 0.2494], ["H", 0.6667, 0.6667, 0.2494], ["H", 0.8333, 0.0, 0.2494], ["H", 0.6667, 0.1667, 0.2494], ["H", 0.8333, 0.5, 0.2494], ["H", 0.0, 0.8333, 0.2494], ["H", 0.0, 0.3333, 0.2494], ["O", 0.219, 0.1013, 0.864], ["Si", 0.8315, 0.0938, 0.862], ["O", 0.6342, 0.8049, 0.615], ["O", 0.8261, 0.893, 0.9186], ["O", 0.9236, 0.2672, 0.7263], ["O", 0.9789, 0.969, 0.9669], ["O", 0.6478, 0.4759, 0.918], ["O", 0.8274, 0.106, 0.8259], ["Si", 0.8715, 0.3508, 0.7896], ["O", 0.8613, 0.4729, 0.7695], ["O", 0.2946, 0.6207, 0.9641], ["N", 0.0333, 0.5193, 0.6178], ["Si", 0.5408, 0.3365, 0.7255], ["N", 0.8459, 0.8558, 0.6631], ["Si", 0.5469, 0.0443, 0.6533], ["N", 0.0263, 0.3881, 0.8069], ["O", 0.5695, 0.0665, 0.8185], ["Si", 0.0497, 0.0281, 0.7763], ["O", 0.2977, 0.9769, 0.9161], ["Si", 0.3511, 0.5124, 0.8434], ["Ga", 0.1605, 0.2212, 0.8876], ["Si", 0.1887, 0.67, 0.631], ["N", 0.6903, 0.9235, 0.8661], ["Si", 0.0787, 0.4221, 0.7235], ["N", 0.0117, 0.1868, 0.864], ["Si", 0.1502, 0.4737, 0.9505], ["N", 0.6476, 0.8498, 0.9639], ["Si", 0.7776, 0.35, 0.8718], ["Si", 0.671, 0.5226, 0.6277], ["Si", 0.3492, 0.1563, 0.6776], ["O", 0.6932, 0.6989, 0.7059], ["Si", 0.6563, 0.8286, 0.9284], ["Si", 0.6608, 0.4868, 0.9517], ["O", 0.4298, 0.6854, 0.7109], ["O", 0.1555, 0.9874, 0.7601], ["Ga", 0.5204, 0.5788, 0.789], ["N", 0.5061, 0.5159, 0.6158], ["O", 0.7152, 0.0955, 0.6619], ["O", 0.7617, 0.9753, 0.7386], ["O", 0.3979, 0.1719, 0.8221], ["O", 0.5193, 0.0079, 0.6191], ["Si", 0.7907, 0.6962, 0.6789], ["O", 0.472, 0.9047, 0.6748], ["N", 0.6021, 0.9524, 0.9212], ["O", 0.1987, 0.9977, 0.6741], ["O", 0.1761, 0.6969, 0.9147], ["N", 0.6921, 0.3958, 0.7084], ["Ga", 0.1964, 0.5043, 0.7884], ["O", 0.1809, 0.3744, 0.7063], ["N", 0.3004, 0.2833, 0.6667], ["Ga", 0.6485, 0.5074, 0.8413], ["N", 0.6511, 0.5312, 0.8013], ["O", 0.3096, 0.1783, 0.9643], ["Si", 0.7291, 0.8632, 0.7646], ["Si", 0.9487, 0.6746, 0.8683], ["O", 0.1121, 0.7971, 0.864], ["O", 0.0123, 0.1191, 0.6769], ["Si", 0.2506, 0.1694, 0.8314], ["O", 0.0308, 0.0144, 0.6168], ["O", 0.1975, 0.8171, 0.7167], ["O", 0.5656, 0.3242, 0.7604], ["Si", 0.4857, 0.6668, 0.6271], ["O", 0.5962, 0.6986, 0.7553], ["Si", 0.6375, 0.0074, 0.9546], ["O", 0.275, 0.3325, 0.8397], ["Ga", 0.6739, 0.7472, 0.8703], ["N", 0.7593, 0.1905, 0.8773], ["N", 0.32, 0.3301, 0.9114], ["O", 0.5017, 0.0127, 0.9681], ["O", 0.7297, 0.335, 0.8079], ["O", 0.6628, 0.3475, 0.9659], ["O", 0.4702, 0.6639, 0.6608], ["Ga", 0.247, 0.9977, 0.7272], ["O", 0.5732, 0.6848, 0.9092], ["O", 0.8799, 0.8823, 0.7766], ["O", 0.1744, 0.5003, 0.7515], ["Si", 0.95, 0.3678, 0.6391], ["Si", 0.1755, 0.8276, 0.9308], ["Ga", 0.0426, 0.974, 0.6538], ["Si", 0.6973, 0.057, 0.8024], ["O", 0.1786, 0.8281, 0.965], ["N", 0.1125, 0.1106, 0.8085], ["O", 0.6709, 0.5528, 0.6606], ["N", 0.3365, 0.6683, 0.615], ["O", 0.4769, 0.4576, 0.7276], ["N", 0.1684, 0.3298, 0.9636], ["Si", 0.0967, 0.6911, 0.6943], ["Si", 0.2398, 0.2481, 0.9426], ["O", 0.8132, 0.6581, 0.6137], ["N", 0.7887, 0.1762, 0.7758], ["N", 0.5117, 0.5531, 0.8599], ["N", 0.2149, 0.6849, 0.6676], ["O", 0.2479, 0.5507, 0.8618], ["Si", 0.8479, 0.4675, 0.6922], ["Si", 0.5259, 0.1621, 0.8393], ["O", 0.8468, 0.3873, 0.6618], ["O", 0.7918, 0.1438, 0.9659], ["O", 0.1795, 0.8082, 0.6164], ["O", 0.4829, 0.1499, 0.6613], ["Ga", 0.1229, 0.5467, 0.8895], ["N", 0.626, 0.3295, 0.8568], ["Si", 0.6946, 0.423, 0.7821], ["O", 0.6617, 0.3756, 0.6152], ["Ga", 0.2604, 0.9666, 0.8789], ["O", 0.8028, 0.6338, 0.9648], ["N", 0.8023, 0.6783, 0.8603], ["O", 0.4487, 0.0343, 0.865], ["Ga", 0.3344, 0.3271, 0.6289], ["O", 0.0771, 0.3629, 0.6572], ["O", 0.0222, 0.826, 0.923], ["Ga", 0.8119, 0.0048, 0.6682], ["Si", 0.8748, 0.1428, 0.7489], ["Si", 0.389, 0.7326, 0.6797], ["O", 0.6466, 0.8949, 0.7906], ["O", 0.0989, 0.1072, 0.9235], ["Ga", 0.588, 0.0048, 0.8855], ["O", 0.3475, 0.1787, 0.6134], ["N", 0.9272, 0.6603, 0.6839], ["O", 0.1886, 0.3402, 0.6123], ["O", 0.0144, 0.4821, 0.9655], ["Ga", 0.0389, 0.232, 0.8241], ["Si", 0.9773, 0.9422, 0.9338], ["Si", 0.1468, 0.2881, 0.6766], ["O", 0.118, 0.43, 0.9177], ["N", 0.0164, 0.5205, 0.7084], ["Ga", 0.4941, 0.4841, 0.9008], ["O", 0.0221, 0.1456, 0.759], ["N", 0.3682, 0.5706, 0.808], ["Si", 0.5383, 0.6253, 0.7208], ["N", 0.9338, 0.5104, 0.8748], ["O", 0.5194, 0.4928, 0.9652], ["O", 0.8643, 0.2285, 0.617], ["N", 0.3894, 0.1743, 0.7136]]}, "definitions": "The barrier for holes is the channel's valence edge less the insulator's, and that for electrons is the insulator's conduction edge less the channel's. By our own rule, the glass's valence edge passes over one filled level for every 20 anions, which in oxides usually puts it 0.2 to 0.7 eV under the highest, and with nitrogen can put it further. Its conduction edge passes over up to as many empty levels that are spread over fewer than ten atoms.", "run_times": ["r²SCAN and HSE06 on the channel's crystal (8 atoms): 8 s on 16 vCPUs (Intel Xeon).", "melt, quench and vibrations of the glass with PET-MAD, 6 runs (123 atoms): 2,145 to 3,449 s each on 4 vCPUs (AMD EPYC).", "r²SCAN relaxation of the glass in the DFT code, 6 runs (123 atoms): 153 to 529 s each on 16 vCPUs (AMD EPYC, Intel Xeon).", "levels of the glass in the DFT code, once with HSE06 and twice with dielectric-dependent PBE0, 6 runs (123 atoms): 252 to 461 s each on 16 vCPUs (AMD EPYC, Intel Xeon).", "melt and quench of the insulator on the channel with PET-MAD, 10 runs (301 atoms): 1,266 to 3,832 s each on 16 vCPUs (AMD EPYC, Intel Xeon).", "r²SCAN relaxation of the stack in the DFT code, 10 runs (397 atoms): 159 to 298 s each on 16 vCPUs (AMD EPYC, Intel Xeon)."]}